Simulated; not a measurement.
{"formula": "PdAuSi", "space_group": "F-43m", "property": "orbital make-up of the electronic states", "method": {"name": "r²SCAN, with Löwdin's projections of the states", "program": "our DFT code", "known_error": "In our tests on 61 crystals, our DFT code and VASP agreed within 0.05 eV on a centre and 1 point on a share nine times in ten, but another choice of orbitals often changes a share by 10 to 60% of itself, and typically moves a centre by 0.1 eV, or by 0.3 for an early metal's d and 0.7 for a metal's p."}, "notes": ["Our DFT code projects the states on free atoms' orbitals, made orthogonal by Löwdin's method, and our own script averages over energy, so counts and shares are approximate.", "A shell's centre is the mean energy of the middle 80% of its filled states, over all its element's atoms, and its marks are the means around their 10% and 90% points. Its count includes its share of the bonds, so a formally empty shell has one too.", "Energies are from the Fermi level, and states are counted down to −12 eV, or −17 for Si 3p. A shell may have gaps between its marks, so its centre is a mean and needn't be a level. Weight in a distant band can pull a mark far out, and the centre too.", "Densities of states are of both spins, and are converged to about 5%, except beside narrow peaks and in dips. Those at the Fermi level are averaged over about 0.1 eV, so beside a steep edge they take in its tail.", "The rest of the states lies in shells that aren't named, such as most elements' outer s, or in no orbital, as between the atoms. Most metals' empty p shells aren't projected on, so their neighbours' counts and shares take in part of that weight.", "These states are calculated without spin–orbit coupling, which would split Au 5d."], "values": {"filled_shells": {"Pd 4d": {"electrons_per_atom": 9.3, "centre_eV": -3.62, "lower_mark_eV": -6.1, "upper_mark_eV": -1.9}, "Au 5d": {"electrons_per_atom": 9.6, "centre_eV": -5.62, "lower_mark_eV": -7.1, "upper_mark_eV": -3.3}, "Si 3p": {"electrons_per_atom": 3.0, "centre_eV": -4.58, "lower_mark_eV": -7.2, "upper_mark_eV": -0.6}}, "states_at_the_fermi_level_per_eV_per_atom": 0.42, "mean_states_per_eV_per_atom_in_ranges_from_the_fermi_level": {"−1.5 to 0 eV": 0.4, "−0.3 to 0 eV": 0.46, "0 to 0.3 eV": 0.41, "0 to 1.5 eV": 0.37}, "shares_at_the_fermi_level_percent": {"Si 3p": 40, "Pd 4d": 26, "Au 5d": 12, "the rest": 22}, "states_at_the_fermi_level_per_eV_per_atom_of_its_element": {"Pd 4d": 0.33, "Au 5d": 0.15, "Si 3p": 0.5}}, "structure": {"cell": {"a": 5.829}, "sites": [["Pd", "4a", 0, 0, 0], ["Au", "4b", 0.5, 0.5, 0.5], ["Si", "4c", 0.25, 0.25, 0.25]], "relaxed_in": "r²SCAN", "starting_structure": "a calculated one from the Open Quantum Materials Database"}, "ground_state": {"method": "r²SCAN", "program": "our DFT code", "energy_above_hull_meV_per_atom": 79, "magnetic_order": "none"}, "notes_on_the_results": {"notes": ["Within 1.5 eV of the Fermi level the density of states, per eV and atom and averaged over about 0.1 eV, is highest (0.63) at −0.75 eV. It stays above half of that from −0.93 to +1.48 eV. Within 1.5 eV of the Fermi level it is lowest (0.18) at −1.15 eV."]}, "run_times": {"this_property": ["Our DFT code, r²SCAN single point with density of states (3 atoms, 11×11×11 k-mesh, 20×20×20 k-mesh for the density of states): 11 s on 4 vCPUs (AMD EPYC)."]}}